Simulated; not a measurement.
{"formula": "Sm2Fe12P7", "space_group": "P-6", "property": "a calculation that gave no result", "of": {"calculation": "small strains"}, "method": {"name": "small strains, for the crystal as relaxed in r²SCAN", "program": "Our DFT code for the ground state"}, "notes": ["The remaining notes are on the crystal's structure and ground state.", "Sm is calculated as trivalent, with its 4f electrons held in the core, so their moment and levels are left out. Its PAW file is pslibrary's, regenerated with an added f projector that was set by agreement with VASP.", "r²SCAN puts the magnetic metals Cr, Fe and Co too low in energy beside many of their compounds, so one that has been made can seem unstable, most of all where that element is among its competing phases.", "r²SCAN can give a metal moments that are too large, or that the real one lacks, and can choose the wrong order."], "caution": "The crystal's structure or ground state is in some doubt; see the notes after the results.", "structure": {"cell": {"a": 9.334, "c": 3.6}, "sites": [["Sm", "1a", 0, 0, 0], ["Sm", "1d", "1/3", "2/3", 0.5], ["Fe", "3j", 0.0945, 0.3789, 0], ["Fe", "3j", 0.3967, 0.2211, 0], ["Fe", "3k", 0.0618, 0.7704, 0.5], ["Fe", "3k", 0.5439, 0.1147, 0.5], ["P", "1e", "2/3", "1/3", 0], ["P", "3j", 0.0712, 0.6183, 0], ["P", "3k", 0.2671, 0.0597, 0.5]], "relaxed_in": "r²SCAN", "starting_structure": "a calculated one from the Materials Project"}, "ground_state": {"method": "r²SCAN", "program": "our DFT code", "energy_above_hull_meV_per_atom": 51, "magnetic_order_without_4f_moments": "antiferromagnetic", "kind_of_order_is_decided_in_this_method": false}, "notes_on_the_results": {"notes": ["A strained cell's electrons did not reach self-consistency.", "The remaining notes are on the crystal's structure and ground state.", "The magnetic order is undecided, since the lowest states are too close to rank with confidence.", "A non-collinear magnetic order, of which none was calculated, is likely to be lower.", "In its magnetic order, a distortion strains the crystal by up to 0.3% and shifts atoms by up to 0.07 Å, which is averaged out in the structure that is given."]}, "run_times": {"this_calculation": ["Our DFT code, r²SCAN relaxation in a fixed cell for the elastic constants, with its SCF unconverged, 4 runs (42 atoms, 195 k-points, spin-polarised, 5 steps): 71 min to 2.1 h each on 16 vCPUs, summing to 6.2 h."]}}